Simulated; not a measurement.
{"formula": "PtF4", "space_group": "Fdd2", "property": "surface energy and band edges", "of": {"face": "(0 1 1)", "terminations": ["F, with 2 F at 0.81 Å beneath it as cut", "F, with Pt at 0.85 Å beneath it as cut"]}, "method": {"name": "r²SCAN on a slab", "program": "dft"}, "notes": ["The cut parts a slightly buckled plane of atoms, and a face that ends in the whole plane can have very different values.", "The cut breaks 3.9 Pt–F (2.04 Å) bonds per nm², for the two new faces together.", "The slab's two sides differ, so its energy and stress are their means, and any pair of numbers is in the order of the terminations.", "The slab is bare and stoichiometric. A learned potential (PET-OMat) chose its cut.", "The values leave out spin–orbit coupling.", "The remaining notes are on the crystal's structure and ground state.", "In our tests on compounds of Rh, Ir, Pd, Pt or Au with oxygen or a halogen, the gap in r²SCAN was typically 30 to 50% narrower than HSE06's, which may itself be too wide.", "With spin–orbit coupling a gap in r²SCAN is usually too narrow, so it needn't be nearer the real one than the gap without."], "caution": "Some of these results are doubtful; see the notes after them.", "structure": {"cell": {"a": 9.289, "b": 9.564, "c": 5.739}, "sites": [["Pt", "8a", 0, 0, 0], ["F", "16b", 0.1181, 0.0858, 0.7768], ["F", "16b", 0.1199, 0.0878, 0.2601]], "relaxed_in": "r²SCAN", "starting_structure": "a measured one from the Crystallography Open Database", "slab": {"atoms": 80, "thickness_A": 19.7, "surface_cell": {"a": 5.58, "b": 9.29, "gamma": 90.0}}}, "values": {"mean_surface_energy_J_per_m2": null, "ionisation_energy_eV": null, "electron_affinity_eV": null}, "ground_state": {"method": "r²SCAN", "program": "dft", "energy_above_hull_meV_per_atom": 0, "magnetic_order": "none"}, "notes_on_the_results": {"notes": ["As cut, the slab has an electric field inside, from a polar cut or from charge that passes between its sides, and it wasn't relaxed. Another termination of this face needn't have one. Such a field tilts a slab's levels, and makes its energy depend on its thickness. So its figures are unreliable, and none is given as a value."], "on_the_method": {"known_error": "None applies, since it gives no value."}}, "run_times": {"this_property": ["The learned potential PET-OMat, first guess at the structure, which DFT may not use (10 atoms): 9 s on 4 vCPUs (Intel Xeon).", "The learned potential PET-OMat, screening and relaxations of candidate slabs, 6 runs (at most 128 atoms): from 69 s (1 face) to 12 min (13 faces) on 16 vCPUs, summing to 23 min.", "r²SCAN single point, 24 runs: from 20 s (60 atoms, 6 k-points, cell with vacuum) to 8.7 min (100 atoms, 63 k-points, cell with vacuum) on 16 vCPUs (AMD EPYC), summing to 46 min.", "r²SCAN single point, 8 runs: from 9 s (10 atoms, 96 k-points) to 44 s (20 atoms, 160 k-points) on 4 vCPUs (AMD EPYC), summing to 2.5 min.", "r²SCAN relaxation in a fixed cell, 2 runs (cell with vacuum): 42 s (60 atoms, 6 k-points, 7 steps) and 3.2 min (100 atoms, 12 k-points, 8 steps) on 16 vCPUs (AMD EPYC).", "r²SCAN single point with band energies (100 atoms, 20 k-points, bands at 22 k-points, cell with vacuum): 3.9 min on 16 vCPUs (AMD EPYC).", "r²SCAN single point with band energies, 2 runs (10 atoms, bands at 1 k-point): 8 s (4×4×4 k-mesh) and 9 s (105 k-points) on 4 vCPUs (AMD EPYC).", "HSE06 single point with band energies (10 atoms, 105 k-points, bands at 3 k-points): 31 s on 16 vCPUs (AMD EPYC).", "HSE06 single point (60 atoms, 6 k-points, cell with vacuum): 25 min on 16 vCPUs (AMD EPYC).", "Together these used 28 vCPU-hours.", "These runs were for 8 cuts of its faces together."]}}